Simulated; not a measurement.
{"formula": "BaGeO3", "space_group": "P2_12_12_1", "property": "point defect", "of": {"defect": "N on O's site", "site": ["O", "4a", 0.2099, 0.2865, 0.9492]}, "method": {"name": "HSE06 supercell at one k-point, with the atoms held where r²SCAN left them after a search in PBEsol, and corrected for its size", "program": "VASP 6.6.1, with our DFT code for the band gap and the permittivities, and pydefect 0.10.1 for the correction", "known_error": "Only two deep acceptors' levels were checked, which were 0.06 and 0.13 eV deeper than measured."}, "notes": ["Only the nearest neighbours are listed, so longer bonds may be left out.", "The remaining notes are on the crystal's structure and ground state.", "A real form can lie above another if it is made at high pressure or temperature. DFT can also misrank two forms, as r²SCAN puts rutile above anatase, and hcp Co above bcc.", "The gap in r²SCAN is typically 20 to 30% too narrow, by our tests."], "caution": "Some of these results are doubtful; see the notes after them.", "values": {"host_band_gap_eV": 5.49, "stable_charges": [2, 1, 0, -1], "transition_levels": [{"charges": "+2/+1", "above_valence_band_eV": 1.11, "below_conduction_band_eV": 4.37}, {"charges": "+1/0", "above_valence_band_eV": 1.9, "below_conduction_band_eV": 3.58}, {"charges": "0/-1", "above_valence_band_eV": 2.26, "below_conduction_band_eV": 3.23}]}, "structure": {"cell": {"a": 4.625, "b": 5.735, "c": 12.875}, "sites": [["Ba", "4a", 0.2237, 0.1828, 0.3606], ["Ge", "4a", 0.1742, 0.8074, 0.5762], ["O", "4a", 0.2099, 0.2865, 0.9492], ["O", "4a", 0.2368, 0.1026, 0.5884], ["O", "4a", 0.2443, 0.6156, 0.6757]], "relaxed_in": "r²SCAN", "starting_structure": "a calculated one from the Materials Project"}, "ground_state": {"method": "r²SCAN", "program": "our DFT code", "energy_above_hull_meV_per_atom": 15, "magnetic_order": "none"}, "notes_on_the_results": {"notes": ["Charges from +3 to −1 were calculated, in a supercell of 80 atoms whose images lie 10.9 Å apart. There, at one mean-value k-point, away from Γ, VASP relaxed 16 defect structures with PBEsol, and then, with r²SCAN, the best at each charge that the defect held. A relaxation stops, often at its first step in the second functional, once it is predicted to gain under 4 meV more in the first or 8 meV in the second, and that gain is counted. One that runs out of steps may have up to 50 meV left. The size correction (after Kumagai and Oba) uses a static permittivity of 10.2 to 11.7 by axis. Of three sites it is on the one that is lowest at a charge of −1, by 0.97 and 1.08 eV in PBEsol. Its other charges were started only there, and on another site its levels may differ.", "VASP then ran HSE06 on five of the defect's structures and on the perfect cell, with the atoms held. Those are the states that were stable in r²SCAN or might become so, and the hybrid hasn't tested any other charge. The valence-band top is the perfect cell's highest level, moved by r²SCAN's step from its k-point to the true top, and the gap of 5.5 eV is HSE06's by our DFT code.", "As the Fermi level rises through the gap, the defect's charge goes from +2 to +1, then 0, then −1. (+2/+1) lies 1.11 eV above the valence-band top and 4.37 eV below the conduction-band bottom. (+1/0) lies 1.90 eV above the valence-band top and 3.58 eV below the conduction-band bottom. (0/−1) lies 2.26 eV above the valence-band top and 3.23 eV below the conduction-band bottom.", "Counting from the valence-band top, the study from r²SCAN's energies, in the same gap, has (+2/+1) at 1.13 eV; (+1/0) at 1.64 eV; (0/−1) at 2.31 eV.", "At a charge of −1, it has 2 Ge at 1.82 Å, where O had 2 Ge at 1.81 Å. At a charge of 0, with one unpaired electron and 76% of the atoms' spin on one N, it has 2 Ge at 1.88 Å, where O had 2 Ge at 1.81 Å. At a charge of +1, it has 1 O at 1.52 Å and 2 Ge at 1.92 Å, where O had 2 Ge at 1.81 Å, and lies 0.3 Å off the site, and one O atom has moved 1.4 Å towards the defect's site. At a charge of +2, with one unpaired electron and 84% of the atoms' spin on one N and one O, it has 1 O at 1.36 Å and 2 Ge at 1.96 Å, where O had 2 Ge at 1.81 Å, and lies 0.3 Å off the site, and one O atom has moved 1.6 Å towards the defect's site.", "At a charge of +2, HSE06 leaves a force of 0.8 eV/Å, net of any in the perfect cell, on an atom, so that state might gain up to some tenths of an eV by relaxing.", "HSE06 often makes so wide a gap too narrow, by a few tenths of an eV or, in the widest, by over 2 eV, so levels may lie further from one edge or both than is given, and one just inside the true gap may be missed.", "The remaining notes are on the crystal's structure and ground state.", "The crystal lies 15 meV per atom above another structure of this formula, one from OQMD in space group C2/c."]}, "run_times": {"this_property": ["Our DFT code, r²SCAN single point (20 atoms, 24 k-points): 19 s on 4 vCPUs (Intel Xeon 6975P-C).", "Our DFT code, HSE06 single point with band energies (20 atoms, 18 k-points, bands at 2 k-points): 2.7 min on 16 vCPUs (Intel Xeon).", "Our DFT code, r²SCAN single point with band energies (20 atoms, 64 k-points, bands at 4 k-points): 25 s on 4 vCPUs (Intel Xeon 6975P-C).", "Our DFT code, r²SCAN DFPT Γ-point phonons, permittivity and Born charges with their ground state (20 atoms, 24 k-points, further k-points of its own for the field's response): 7.3 min on 4 vCPUs (Intel Xeon Platinum 8259CL).", "pydefect, finite-size charge corrections, 21 runs: 2 to 4 s each on 4 vCPUs, summing to 50 s.", "Its runs, timed or not, include those on the perfect crystal, and the semilocal search for the defect's structures."]}}